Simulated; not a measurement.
{"formula": "Pd2ZnBi", "space_group": "P4/mmm", "property": "Bader charges", "method": {"name": "r²SCAN, with Bader's analysis of the density", "program": "our DFT code", "known_error": "In our tests on over 100 crystals, our DFT code's and VASP's mean charges of an element differed by 0.01 e in the median, and by about 0.3 e at most, in perchlorates, where our DFT code's match a calculation with all the electrons."}, "notes": ["A Bader charge is not an oxidation state: in a salt it's usually smaller, and in an alloy it also counts how the atoms share the space.", "Our own script averages the atoms' charges, and gives any maximum of the density on a bond between two like atoms of a non-metal or metalloid to those atoms.", "Electrons between the atoms, as in an electride, count as an atom's unless the density has a maximum there.", "The values leave out spin–orbit coupling."], "values": {"mean_charges_e": {"Pd": -0.4, "Zn": 0.49, "Bi": 0.32}, "mean_basin_volumes_Å3": {"Pd": 18.1, "Zn": 11.9, "Bi": 22.4}}, "structure": {"cell": {"a": 3.179, "c": 6.975}, "sites": [["Pd", "2g", 0, 0, 0.2023], ["Zn", "1c", 0.5, 0.5, 0], ["Bi", "1d", 0.5, 0.5, 0.5]], "relaxed_in": "r²SCAN", "starting_structure": "a calculated one from the Alexandria database"}, "ground_state": {"method": "r²SCAN", "program": "our DFT code", "energy_above_hull_meV_per_atom": 134, "magnetic_order": "none"}, "run_times": {"this_property": ["Our DFT code, r²SCAN single point with Bader charges (4 atoms, 3,072 k-points): 43 s on 4 vCPUs (Intel Xeon)."]}}